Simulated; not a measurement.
{"material": "amorphous SiO₂/largely crystalline HfO₂ with an oxide layer of 50% Be and 50% Sn", "family": "dipole layers between amorphous silica and largely crystalline hafnia", "design": {"dopant": "Sn", "codopant": "Be", "share": 50}, "added_cations_1e14_per_cm2": {"Be": 3.63, "Sn": 3.63}, "method": "Learned potentials made this structure. NEP89 quenched the two films, and PET-MAD relaxed them, and then, with every mass set to 25 u, melted the middle of the stack at 5000 K, held it at 3200 K for 4.5 ps, cooled it to 1400 K in 9 ps and then to 100 K, and relaxed it. r²SCAN at 500 eV (PAW, Γ point, dipole correction) then relaxed it for up to 12 steps, towards 0.12 eV/Å. Atoms tagged 0 stayed where the potentials put them, and those tagged 2 moved as one body. The undoped stacks' and crystalline oxides' values were calculated beforehand in the DFT code, with the same PAW files. A threshold shift is the vacuum step of a blank, which is the same stack with a layer of HfO₂, less this stack's.", "check_against_measurements": "This method missed its check: for six elements, differences between mean shifts were 0.32 V off, where 0.25 was allowed and predicting no change gives 0.44. That supports a large change's direction, and not its size. The other quantities are unchecked. No measured shift was compared for Be. No measured shift was compared for Sn.", "limits": "There is no silicon channel, gate metal or fixed charge, and the layer was put at the interface by hand. The potentials have no explicit long-range electrostatics. PET-MAD's energies favour large dipoles more than r²SCAN's do, so it probably exaggerates differences between layers. The slab's free faces can set its gap. The melt's height is fixed by an assumed volume for each oxide, which the added thickness mostly repeats.", "note": "This is one small glass. Its step scatters from glass to glass by 0.6 to 1.2 V, depending on the layer, so only the mean of many is a prediction. A state's shares are as the DFT code divides it among the atoms, and another division would give other shares.", "zero_of_the_shifts": "The blank only adds HfO₂ to HfO₂, which should shift nothing, yet its vacuum step lies 0.26 ± 0.05 V from that of the stack with no layer, for an unknown cause. So the zero of these shifts is unsure by about that much, and those from the blank were mostly more negative than the measured ones.", "threshold_shift_of_all_cells_V": {"mean": -0.002, "standard_error": 0.074, "cells": 120, "mean_from_the_stack_with_no_layer": 0.257}, "r2SCAN": {"vacuum_step_hafnia_less_silica_eV": -1.601, "slab_gap_eV": 2.538, "highest_filled_state_shares": {"Si": 0.0, "O": 0.94, "Hf": 0.01, "Sn": 0.02, "Be": 0.03}, "lowest_empty_state_shares": {"Si": 0.01, "O": 0.56, "Hf": 0.03, "Sn": 0.38, "Be": 0.03}, "threshold_shift_V": -0.194, "largest_force_left_eV_per_angstrom": 0.1, "dopants": {"Be": {"effective_coordination_number": 3.38, "oxygen_bond_angstrom": 1.618, "share_of_its_oxygens_on_Si": 0.15, "share_of_its_oxygens_on_Hf": 0.54}, "Sn": {"effective_coordination_number": 4.34, "oxygen_bond_angstrom": 1.997, "share_of_its_oxygens_on_Si": 0.13, "share_of_its_oxygens_on_Hf": 0.6}}, "Si_O_Si_bridges": 46, "oxygens_on_one_Si": 4, "O_O_bonds": 0}, "structure_from_the_learned_potentials": {"cell_angstrom": [10.5, 10.5, 28.0], "elements": "Si O O Si O O Si O O O O O O O O O O O Si Si O Si O O O O Si Si O O Si O O Si Si O Si O Si Si O O O O Si Si O O O O O O O Si Si O O O Si Si Si O O Si O O O Si O O O Si O O O O Hf O O O O Hf O O O O Hf O O O O O O Hf O Hf O O Hf O O O O Hf Hf Hf Hf Hf O Hf Hf Hf Hf O Hf Hf Hf O Hf O O O O Hf O Hf O O O O O O O O O O Hf O O Hf O Hf O O O O Sn Sn O O O Sn Be O O O O O Be Be O Be Sn O", "tags": "00100110100011011001000010011011101100100111100001101101110010010111010111121121111211222212122221221222112121112122112211122111221212221122211211111111111111111111", "positions_angstrom": [[9.808, 4.388, 5.841], [6.827, 3.411, 7.634], [9.95, 4.326, 15.388], [0.954, 9.727, 6.288], [6.502, 7.398, 5.292], [4.89, 6.678, 9.713], [2.963, 4.47, 8.96], [2.878, 5.903, 8.197], [8.628, 7.484, 9.609], [0.759, 0.532, 5.302], [5.803, 4.938, 5.844], [9.678, 7.114, 7.296], [5.311, 5.462, 12.045], [4.49, 0.778, 11.35], [9.866, 4.404, 7.455], [3.047, 8.347, 9.06], [9.62, 1.121, 12.059], [4.779, 7.23, 7.129], [6.358, 0.833, 6.276], [8.777, 0.2, 11.068], [8.28, 4.0, 5.446], [10.03, 7.358, 5.733], [0.396, 3.266, 5.348], [7.738, 0.859, 7.175], [6.444, 4.388, 10.003], [0.888, 8.255, 5.607], [6.811, 3.658, 6.038], [9.703, 7.8, 10.801], [2.43, 9.846, 11.117], [4.859, 0.7, 6.992], [0.155, 4.304, 8.841], [3.104, 7.247, 11.492], [5.972, 2.795, 12.021], [3.263, 0.778, 7.426], [5.835, 3.374, 8.89], [3.27, 4.769, 10.542], [3.914, 7.117, 8.472], [10.159, 9.804, 7.31], [5.926, 1.453, 11.09], [6.037, 6.415, 6.487], [4.265, 3.652, 8.453], [9.789, 6.412, 11.702], [5.958, 1.895, 9.53], [1.624, 3.601, 8.674], [4.158, 6.049, 11.037], [0.844, 1.93, 6.153], [7.196, 6.24, 7.646], [6.655, 10.052, 5.295], [10.175, 5.834, 5.166], [2.021, 1.92, 11.35], [0.632, 5.666, 9.661], [2.39, 1.992, 6.716], [0.726, 8.14, 10.373], [3.004, 0.792, 10.684], [7.415, 8.677, 5.689], [9.084, 9.133, 11.472], [9.745, 3.856, 10.155], [3.122, 0.925, 9.056], [9.21, 0.554, 7.822], [8.287, 7.394, 8.064], [1.782, 2.946, 12.611], [6.299, 2.237, 5.431], [8.869, 8.301, 5.045], [2.311, 8.359, 10.527], [10.222, 1.77, 7.353], [7.86, 4.505, 12.361], [7.165, 0.452, 11.368], [6.444, 4.31, 11.625], [7.6, 8.695, 7.332], [9.058, 0.433, 9.45], [2.43, 9.941, 6.956], [10.486, 5.067, 11.072], [2.622, 2.838, 18.944], [4.42, 0.34, 17.292], [6.122, 5.534, 19.265], [6.159, 9.114, 22.944], [6.172, 4.353, 17.553], [2.702, 8.111, 18.96], [2.661, 9.117, 22.946], [6.104, 2.892, 19.01], [9.739, 8.114, 18.969], [9.784, 9.554, 17.344], [8.413, 2.281, 14.196], [4.406, 6.712, 20.941], [1.018, 0.346, 17.281], [4.418, 3.026, 17.089], [4.404, 2.714, 22.518], [9.657, 6.676, 22.902], [0.908, 9.436, 21.132], [2.658, 3.862, 22.955], [4.728, 6.571, 14.414], [6.155, 1.421, 22.888], [7.474, 6.112, 14.612], [2.658, 0.051, 21.412], [0.9, 1.466, 20.933], [6.16, 0.052, 21.415], [4.404, 1.461, 20.932], [0.932, 5.556, 17.408], [9.659, 0.056, 21.418], [9.659, 9.119, 22.95], [7.903, 3.184, 17.178], [4.409, 9.434, 21.126], [7.908, 1.465, 20.936], [4.409, 7.968, 22.522], [0.852, 1.725, 18.736], [7.886, 1.832, 18.813], [0.905, 2.714, 22.522], [2.607, 4.332, 17.555], [6.152, 3.863, 22.945], [0.927, 6.991, 18.807], [7.976, 7.03, 18.837], [9.631, 4.377, 17.55], [7.91, 7.968, 22.523], [6.02, 9.679, 15.492], [6.156, 5.302, 21.421], [2.656, 5.303, 21.428], [4.403, 6.866, 18.855], [0.772, 3.018, 17.081], [0.908, 7.97, 22.527], [9.656, 1.423, 22.893], [2.44, 3.95, 15.522], [2.69, 0.311, 19.233], [3.364, 9.785, 15.315], [9.658, 5.306, 21.429], [7.911, 6.714, 20.94], [2.605, 9.578, 17.535], [6.13, 8.043, 19.151], [6.111, 0.33, 19.336], [7.908, 4.188, 21.135], [7.912, 9.437, 21.13], [2.686, 5.583, 19.305], [2.658, 6.675, 22.899], [0.719, 2.462, 13.834], [2.654, 1.421, 22.883], [0.907, 4.189, 21.14], [6.161, 6.672, 22.893], [6.169, 9.515, 17.772], [9.548, 0.36, 19.013], [4.403, 4.185, 21.13], [7.906, 2.716, 22.522], [9.655, 3.865, 22.954], [4.386, 1.728, 18.804], [4.505, 8.237, 17.183], [0.904, 6.717, 20.945], [0.978, 4.317, 12.118], [3.288, 3.13, 13.183], [8.279, 4.373, 14.316], [4.225, 3.185, 14.926], [5.372, 1.479, 14.914], [7.905, 8.576, 17.398], [0.959, 8.359, 17.12], [4.586, 8.264, 15.156], [9.802, 1.82, 13.362], [7.279, 0.715, 17.228], [7.882, 5.652, 17.374], [4.37, 5.524, 17.336], [9.652, 5.604, 19.275], [9.149, 10.337, 15.568], [6.019, 5.771, 14.651], [0.846, 3.388, 15.35], [9.652, 2.907, 19.032], [4.67, 0.276, 15.673], [7.467, 0.84, 15.253], [5.889, 4.282, 15.195]]}, "structure_after_r2SCAN": {"cell_angstrom": [10.5, 10.5, 28.0], "elements": "Si O O Si O O Si O O O O O O O O O O O Si Si O Si O O O O Si Si O O Si O O Si Si O Si O Si Si O O O O Si Si O O O O O O O Si Si O O O Si Si Si O O Si O O O Si O O O Si O O O O Hf O O O O Hf O O O O Hf O O O O O O Hf O Hf O O Hf O O O O Hf Hf Hf Hf Hf O Hf Hf Hf Hf O Hf Hf Hf O Hf O O O O Hf O Hf O O O O O O O O O O Hf O O Hf O Hf O O O O Sn Sn O O O Sn Be O O O O O Be Be O Be Sn O", "tags": "00100110100011011001000010011011101100100111100001101101110010010111010111121121111211222212122221221222112121112122112211122111221212221122211211111111111111111111", "positions_angstrom": [[9.808, 4.388, 5.841], [6.827, 3.411, 7.634], [9.779, 4.789, 15.055], [0.954, 9.727, 6.288], [6.502, 7.398, 5.292], [4.857, 6.719, 9.745], [2.962, 4.469, 8.95], [2.878, 5.903, 8.197], [8.585, 7.537, 9.612], [0.759, 0.532, 5.302], [5.803, 4.938, 5.844], [9.678, 7.114, 7.296], [5.237, 5.49, 12.054], [4.403, 0.893, 11.371], [9.866, 4.404, 7.455], [3.016, 8.349, 9.021], [9.479, 1.251, 12.042], [4.779, 7.23, 7.129], [6.358, 0.833, 6.276], [8.698, 0.271, 11.068], [8.28, 4.0, 5.446], [10.03, 7.358, 5.733], [0.396, 3.266, 5.348], [7.738, 0.859, 7.175], [6.352, 4.464, 9.923], [0.888, 8.255, 5.607], [6.811, 3.658, 6.038], [9.653, 7.9, 10.791], [2.442, 9.847, 11.11], [4.859, 0.7, 6.992], [0.147, 4.348, 8.834], [2.971, 7.24, 11.433], [5.959, 2.875, 11.966], [3.263, 0.778, 7.426], [5.818, 3.376, 8.86], [3.261, 4.768, 10.528], [3.914, 7.117, 8.472], [10.159, 9.804, 7.31], [5.86, 1.507, 11.077], [6.037, 6.415, 6.487], [4.265, 3.652, 8.453], [9.773, 6.518, 11.689], [5.94, 1.91, 9.517], [1.604, 3.626, 8.69], [4.074, 6.085, 11.035], [0.844, 1.93, 6.153], [7.196, 6.24, 7.646], [6.655, 10.052, 5.295], [10.175, 5.834, 5.166], [1.861, 1.91, 11.28], [0.585, 5.746, 9.605], [2.39, 1.992, 6.716], [0.656, 8.248, 10.307], [2.93, 0.824, 10.673], [7.415, 8.677, 5.689], [9.029, 9.215, 11.481], [9.69, 3.944, 10.119], [3.104, 0.934, 9.052], [9.21, 0.554, 7.822], [8.287, 7.394, 8.064], [1.618, 3.008, 12.486], [6.299, 2.237, 5.431], [8.869, 8.301, 5.045], [2.25, 8.387, 10.467], [10.222, 1.77, 7.353], [7.833, 4.672, 12.123], [7.071, 0.48, 11.387], [6.385, 4.384, 11.522], [7.6, 8.695, 7.332], [9.011, 0.455, 9.449], [2.43, 9.941, 6.956], [10.411, 5.176, 11.011], [2.335, 3.348, 18.594], [4.127, 0.825, 16.914], [5.832, 6.057, 18.866], [5.842, 9.632, 22.55], [5.896, 4.864, 17.172], [2.399, 8.631, 18.554], [2.344, 9.634, 22.552], [5.818, 3.396, 18.619], [9.43, 8.62, 18.576], [9.474, 10.041, 16.948], [8.256, 2.677, 14.019], [4.089, 7.229, 20.548], [0.698, 0.842, 16.884], [4.124, 3.508, 16.747], [4.087, 3.231, 22.124], [9.34, 7.193, 22.509], [0.59, 9.954, 20.739], [2.34, 4.38, 22.561], [4.512, 7.086, 13.927], [5.838, 1.938, 22.495], [7.241, 6.513, 14.128], [2.341, 0.569, 21.018], [0.583, 1.983, 20.539], [5.842, 0.569, 21.022], [4.086, 1.978, 20.538], [0.638, 6.058, 17.036], [9.342, 0.573, 21.025], [9.342, 9.636, 22.556], [7.626, 3.69, 16.793], [4.092, 9.952, 20.733], [7.591, 1.982, 20.542], [4.092, 8.485, 22.128], [0.567, 2.205, 18.365], [7.594, 2.33, 18.421], [0.588, 3.231, 22.129], [2.306, 4.832, 17.199], [5.835, 4.38, 22.551], [0.624, 7.509, 18.415], [7.661, 7.529, 18.443], [9.36, 4.869, 17.197], [7.593, 8.485, 22.129], [5.717, 10.116, 15.125], [5.839, 5.82, 21.028], [2.339, 5.82, 21.034], [4.091, 7.372, 18.458], [0.525, 3.506, 16.746], [0.591, 8.487, 22.134], [9.339, 1.94, 22.499], [2.19, 4.437, 15.156], [2.371, 0.819, 18.828], [3.071, 10.267, 14.942], [9.341, 5.823, 21.035], [7.594, 7.231, 20.546], [2.288, 10.081, 17.117], [5.806, 8.557, 18.773], [5.803, 0.838, 18.941], [7.591, 4.705, 20.742], [7.595, 9.954, 20.736], [2.374, 6.106, 18.917], [2.341, 7.192, 22.505], [0.552, 2.652, 13.739], [2.336, 1.938, 22.49], [0.59, 4.706, 20.747], [5.844, 7.189, 22.499], [5.861, 10.001, 17.388], [9.25, 0.858, 18.636], [4.086, 4.702, 20.736], [7.589, 3.234, 22.128], [9.338, 4.382, 22.561], [4.094, 2.219, 18.429], [4.201, 8.702, 16.778], [0.587, 7.234, 20.551], [0.921, 4.422, 12.012], [3.139, 3.195, 12.986], [8.085, 4.775, 14.086], [4.002, 3.626, 14.669], [5.168, 1.934, 14.647], [7.593, 9.052, 17.018], [0.645, 8.852, 16.724], [4.266, 8.726, 14.754], [9.618, 2.023, 13.32], [7.058, 1.166, 16.85], [7.599, 6.154, 16.972], [4.066, 6.011, 16.96], [9.344, 6.117, 18.888], [8.858, 10.72, 15.122], [5.768, 6.193, 14.094], [0.641, 3.808, 15.056], [9.362, 3.406, 18.658], [4.402, 0.727, 15.31], [7.167, 1.22, 14.862], [5.613, 4.786, 14.878]]}, "run_times": ["melt and quench of 2 cells with the learned potential PET-MAD, 64 runs (164 atoms): 2,167 to 7,486 s each on 4 vCPUs (AMD EPYC, Intel Xeon).", "r²SCAN relaxation, 128 runs (164 atoms): 135 to 988 s each on 16 vCPUs (AMD EPYC, Intel Xeon).", "HSE06 single point, 4 runs (164 atoms): 730 to 1,393 s each on 16 vCPUs (AMD EPYC, Intel Xeon)."]}